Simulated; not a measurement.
{"formula": "MgAu8In2", "space_group": "C2/m", "property": "relaxed structure and formation energy", "method": {"name": "r²SCAN", "program": "dft", "known_error": "On alloys and other crystals with few anions or none in our tests, it missed measured formation enthalpies by 0.05 eV per atom and volumes by 1.5% on average. Its competing phases and elements may have used any of our builds. Put on one zero, their energies agreed within 0.13 meV per atom in nine of ten, but about one magnetic run in fifty ended in another state."}, "notes": ["A learned potential took the relaxation's first steps, and DFT finished it. No distortion of lower symmetry was looked for, except any that an order of spins or orbitals brings, so the crystal may be unstable against one.", "The values with spin–orbit coupling rest on a further run, with no atom moved. All the others leave it out.", "The hull is built from a list of measured and predicted phases of these elements, in the same method. Most of those were relaxed by a learned potential and then loosely by DFT, which in a few left the potential's cell as it was.", "In our tests the cohesive energies of 22 transition metals missed by 0.4 eV per atom on average, and a compound carries its elements' errors in proportion.", "The states at the Fermi level are averaged over about 0.1 eV.", "A label such as Au1 counts that element's sites, in the structure's order.", "The formation energy is relative to hcp Mg, fcc Au and tetragonal In."], "structure": {"cell": {"a": 15.441, "b": 4.073, "c": 6.705, "beta": 107.86}, "sites": [["Mg", "2a", 0, 0, 0], ["Au", "4i", 0.0885, 0, 0.4481], ["Au", "4i", 0.1727, 0, 0.9194], ["Au", "4i", 0.3588, 0, 0.8], ["Au", "4i", 0.4603, 0, 0.2566], ["In", "4i", 0.2845, 0, 0.3437]], "relaxed_in": "r²SCAN", "before_relaxation": {"source": "a calculated one from the Alexandria database", "space_group": "C2/m", "cell": {"a": 15.343, "b": 4.165, "c": 6.772, "beta": 107.54}, "sites": [["Mg", "2a", 0, 0, 0], ["Au", "4i", 0.0902, 0, 0.4469], ["Au", "4i", 0.1736, 0, 0.9164], ["Au", "4i", 0.3604, 0, 0.8072], ["Au", "4i", 0.4601, 0, 0.2608], ["In", "4i", 0.2827, 0, 0.3458]]}}, "values": {"formation_energy_eV_per_atom": -0.23, "energy_above_hull_meV_per_atom": 24, "cohesive_energy_eV_per_atom": 3.31, "band_gap_eV": 0.0, "states_at_fermi_level_per_eV_per_atom": 0.25, "unenhanced_sommerfeld_coefficient_mJ_per_K2_per_mol_of_atoms": 0.58, "density_g_per_cm3": 15.14, "volume_Å3_per_atom": 18.24, "magnetic_order": "none", "formation_energy_with_spin_orbit_eV_per_atom": -0.232, "band_gap_with_spin_orbit_eV": 0.0, "states_at_fermi_level_with_spin_orbit_per_eV_per_atom": 0.25, "dimensions_of_bonding": 3, "is_polar": false, "nearest_neighbours_Å": {"Au–In": 2.84, "Mg–Au": 2.85, "Au–Au": 2.86}, "neighbours": {"Mg": "12 Au at 2.85 to 2.98 Å [cuboctahedron]", "Au1": "8 Au at 2.86 to 3.09 Å, 3 In (2 at 2.87 and 1 at 3.31 Å) and 1 Mg at 2.89 Å [cuboctahedron]", "Au2": "3 In (1 at 2.84 and 2 at 2.90 Å), 8 Au at 2.88 to 3.21 Å and 1 Mg at 2.88 Å [cuboctahedron]", "Au3": "7 Au at 2.90 to 3.21 Å, 3 In (1 at 2.92 and 2 at 2.94 Å) and 2 Mg at 2.98 Å [cuboctahedron]", "Au4": "2 Mg at 2.85 Å, 9 Au at 2.86 to 3.11 Å and 1 In at 2.95 Å [cuboctahedron]", "In": "10 Au (9 at 2.84 to 2.95 and 1 at 3.31 Å) and 2 In at 3.32 Å [cuboctahedron]"}, "lowest_mixture_of_other_formulas": [{"formula": "AuIn", "space_group": "Cmcm", "share_of_atoms": 0.364, "formation_energy_eV_per_atom": -0.28, "structure_is_from": "our own calculations"}, {"formula": "Mg2Au9", "space_group": "C2/m", "share_of_atoms": 0.364, "formation_energy_eV_per_atom": -0.304, "structure_is_by_analogy": true}, {"formula": "MgAu10", "space_group": "C2/m", "share_of_atoms": 0.273, "formation_energy_eV_per_atom": -0.155, "structure_is_by_analogy": true}], "energy_above_that_mixture_meV_per_atom": 24}, "notes_on_the_results": {"notes": ["Another structure of this formula, one from Alexandria in space group Immm, lies 11 meV per atom below the crystal. That structure has a formation energy of −0.241 eV per atom and 18.9 Å³ per atom, and is listed with 11 atoms in its primitive cell. On its own mesh of k-points, that structure's gap is zero in r²SCAN.", "No lower state came from starting with parallel spins."]}, "run_times": {"relaxation_and_ground_state": ["The learned potential PET-MAD, first guess at the structure, which DFT may not use (11 atoms): 12 s on 4 vCPUs (AMD EPYC).", "r²SCAN single point, 2 runs (11 atoms): 22 s (48 k-points, spin-polarised) and 26 s (200 k-points, light settings) on 4 vCPUs (Intel Xeon).", "r²SCAN single point, 3 runs (11 atoms): from 16 s to 22 s (both of those: 200 k-points, spin-polarised, light settings) on 16 vCPUs (Intel Xeon), summing to 60 s.", "r²SCAN relaxation, 2 runs (11 atoms): 27 s (200 k-points, 6 steps) and 35 s (450 k-points, 5 steps) on 16 vCPUs (Intel Xeon).", "r²SCAN single point with band energies (11 atoms, 240 k-points, bands at 333 k-points): 35 s on 16 vCPUs (Intel Xeon).", "r²SCAN single point with density of states (11 atoms, 135 k-points, 1,080-point k-mesh for the density of states): 17 s on 16 vCPUs (Intel Xeon).", "r²SCAN+SOC single point with density of states (11 atoms, 135 k-points, 1,080-point k-mesh for the density of states): 85 s on 16 vCPUs (Intel Xeon).", "Together these used 73 vCPU-minutes."]}}